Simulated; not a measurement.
{"series": "Interstitial Pd at the 30° Shockley partial in diamond-cubic elements", "what_changes": "the host", "about": "These values are gathered from the members' own records, and the series may have further members that aren't given here. A pair of members is compared in the methods that have both. The methods disagree on it if two put it in opposite orders, each by more than any stated margin, and it's otherwise too close to tell if one is within that margin. Signs are counted likewise. A percentage is null where the mean size is within the margin. Agreement between methods doesn't show that they're right.", "quantities": [{"quantity": "the binding energy at the best place found, with the Fermi level at mid-gap unless a note says otherwise, in eV (positive for attraction)", "methods_and_checks": ["Plane-wave PAW DFT, on periodic arrays of dislocations 1 to 4 nm apart. r²SCAN relaxed the structures, and the other methods are single points. This kind of calculation missed its small check against measurements. In Si, r²SCAN binds neutral O 44% and neutral B 90% more strongly than measured, and neutral Au 53% more weakly, though measurements average over sites. A weaker check of sites, mostly against images of nitride alloys, passed with 9 of 10: in eight cases in GaN, AlN and diamond (four from one experiment) r²SCAN puts the solute on the observed side of the core, as its size alone would, and in GaN it picks the dislocation that gathers more Al, but not the one that gathers more Mg. Binding energies in other hosts, and the charge levels, are unchecked."], "members": [{"member": "Si", "r²SCAN": 0.78, "HSE06": 0.76, "dielectric-dependent r²SCAN hybrid": 0.81}, {"member": "Ge", "note": "Its record lists doubts.", "r²SCAN": 0.77, "HSE06": 0.74, "dielectric-dependent r²SCAN hybrid": 0.78}], "agreement": {"margin": 0.03, "all methods": {"on_each_member's_sign": {"agree": 2, "disagree": 0}, "on_each_pair's_order": {"agree": 0, "disagree": 0, "too_close_to_tell": 1}}, "HSE06 against r²SCAN": {"on_each_member's_sign": {"agree": 2, "disagree": 0}, "on_each_pair's_order": {"agree": 0, "disagree": 0, "too_close_to_tell": 1}, "mean_difference": -0.025, "mean_absolute_difference_as_percent_of_the_mean_size": 3.2, "mean_absolute_difference_in_changes_between_members_as_percent_of_their_mean_size": null}, "dielectric-dependent r²SCAN hybrid against r²SCAN": {"on_each_member's_sign": {"agree": 2, "disagree": 0}, "on_each_pair's_order": {"agree": 0, "disagree": 0, "too_close_to_tell": 1}, "mean_difference": 0.02, "mean_absolute_difference_as_percent_of_the_mean_size": 2.6, "mean_absolute_difference_in_changes_between_members_as_percent_of_their_mean_size": null}}}]}